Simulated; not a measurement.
{"material": "amorphous Tm₀.₆B₀.₄O₁.₅ on Si", "family": "amorphous insulators on silicon, germanium and other cubic channels", "design": {"channel": "Si", "host": "Tm", "guest": "B", "share": 0.4, "nitrogen": 0}, "what": "one cell of amorphous Tm₀.₆B₀.₄O₁.₅", "formula": "Tm26B18O66", "method": "Quenched from the melt with the learned potential PET-MAD, which also gave the vibrations, and relaxed with its cell in r²SCAN (our DFT code). The gap with vibrations is from one snapshot, so its difference from the gap at rest is noisy. A gap is at Γ. It passes over one filled level for every 20 anions, and up to as many empty ones that are spread over fewer than ten atoms. The optical permittivity is from r²SCAN in VASP.", "check_against_measurements": {"summary": "This method failed its check, against internal photoemission from one group on 12 channels and photoemission from seven groups on silicon. Between channels, a change in the insulator's conduction edge over the channel's valence edge was 0.68 eV off (root mean square), where 0.5 was allowed and predicting no change gives 0.70. A change of insulator was 0.69 eV off for electrons, against 0.64, and 0.87 for holes, against 0.92. Without silica, both were about twice as far off as predicting no change. Against internal photoemission, the conduction edges of insulators other than silica lay 0.5 eV too low on silicon, on average, and 0.5 eV too high on germanium. Barriers for holes were 0.7 eV too high on average, and Al₂O₃'s and HfO₂'s on silicon 0.9 to 2.3 eV too high. Nine of the alloy channels weren't compared, SiGe among them. The channel's gap, which the barrier for electrons subtracts, is unchecked, as are the density, the permittivity and the bonds.", "properties": {}}, "known_limit": "Where our DFT code holds a lanthanide's 4f shell in the core, it uses pslibrary's PAW files with an added f projector. That projector was set by agreement with VASP, so a repeat in VASP isn't wholly independent.", "caveats": ["The learned potential treated Tm as Lu. DFT has Tm with its 4f shell in the core, so the edges leave out any 4f levels.", "By our own rule, a cell is partly crystallised if its cations' strongest Bragg peak is over half a perfect crystal's. Glassy ones have 0.15 to 0.4 of it, and some lie between.", "The hybrid's gaps of these glasses can miss those of real films by about 2 eV either way. Silica's is 9.9 eV against a measured 8.9 (Afanas'ev and Stesmans, 2000)."], "quench_ps": 15.0, "partly_crystallised": false, "density_g_cm3": 6.742, "optical_permittivity_zz": 3.183, "gap_ev": {"r2scan": 4.848, "hse06": 5.913, "dielectric_dependent_pbe0": 7.262, "dielectric_dependent_pbe0_with_vibrations": 6.901}, "cations": {"B": {"anions_around": 3.167, "median_bond_angstrom": 1.378}, "Tm": {"anions_around": 6.846, "median_bond_angstrom": 2.267}}, "largest_force_left_ev_angstrom": 0.048, "structure_from_learned_potential": {"lattice_angstrom": [[11.165, 0.0, 0.0], [0.0, 11.165, 0.0], [0.0, 0.0, 11.165]], "sites_fractional": [["B", 0.5289, 0.2174, 0.2331], ["O", 0.7637, 0.2426, 0.473], ["O", 0.4083, 0.1749, 0.9192], ["B", 0.9286, 0.9186, 0.5706], ["O", 0.6506, 0.5909, 0.901], ["O", 0.4389, 0.5158, 0.5459], ["O", 0.6762, 0.1789, 0.85], ["Tm", 0.577, 0.147, 0.4491], ["O", 0.3528, 0.9136, 0.0962], ["O", 0.69, 0.4406, 0.5012], ["O", 0.4374, 0.6025, 0.2409], ["O", 0.5729, 0.0683, 0.6305], ["O", 0.4512, 0.6668, 0.7622], ["O", 0.4567, 0.1287, 0.2841], ["Tm", 0.6025, 0.7902, 0.8583], ["B", 0.3528, 0.6536, 0.1737], ["Tm", 0.9186, 0.384, 0.1379], ["O", 0.7991, 0.8019, 0.9256], ["B", 0.7033, 0.5782, 0.4828], ["Tm", 0.0875, 0.537, 0.8446], ["O", 0.2299, 0.2171, 0.1923], ["B", 0.9587, 0.3563, 0.7283], ["Tm", 0.9043, 0.1072, 0.4317], ["O", 0.8396, 0.3392, 0.7279], ["Tm", 0.9706, 0.8268, 0.828], ["O", 0.235, 0.6452, 0.8954], ["O", 0.5541, 0.8177, 0.055], ["O", 0.5306, 0.2148, 0.112], ["O", 0.965, 0.0355, 0.8261], ["Tm", 0.699, 0.4788, 0.73], ["Tm", 0.0661, 0.0982, 0.185], ["O", 0.3767, 0.7025, 0.0589], ["O", 0.6131, 0.981, 0.8819], ["O", 0.8287, 0.5976, 0.4345], ["B", 0.0219, 0.0605, 0.722], ["B", 0.2535, 0.0829, 0.6466], ["O", 0.7384, 0.8662, 0.2317], ["Tm", 0.248, 0.2372, 0.3984], ["O", 0.5682, 0.8586, 0.6748], ["O", 0.3265, 0.1797, 0.7], ["O", 0.4146, 0.839, 0.2879], ["Tm", 0.3929, 0.5348, 0.8848], ["B", 0.6157, 0.5564, 0.0201], ["O", 0.231, 0.6629, 0.2013], ["O", 0.6991, 0.6249, 0.6033], ["B", 0.8727, 0.5228, 0.3466], ["Tm", 0.5884, 0.7349, 0.234], ["Tm", 0.455, 0.0465, 0.7882], ["Tm", 0.866, 0.2268, 0.9108], ["O", 0.9356, 0.9109, 0.4535], ["B", 0.759, 0.3576, 0.4402], ["O", 0.9593, 0.0389, 0.6139], ["O", 0.0392, 0.9388, 0.0527], ["Tm", 0.8414, 0.9149, 0.0734], ["Tm", 0.1775, 0.7566, 0.0346], ["B", 0.1985, 0.324, 0.1304], ["O", 0.1823, 0.3544, 0.5497], ["Tm", 0.3236, 0.9175, 0.4601], ["O", 0.4333, 0.2739, 0.485], ["O", 0.0133, 0.4454, 0.6549], ["O", 0.6847, 0.6035, 0.1102], ["O", 0.0815, 0.5392, 0.4888], ["O", 0.886, 0.0173, 0.2439], ["O", 0.2975, 0.4147, 0.3322], ["O", 0.1106, 0.3918, 0.1827], ["O", 0.4113, 0.8578, 0.8998], ["O", 0.0544, 0.1821, 0.3551], ["O", 0.1802, 0.0855, 0.9902], ["O", 0.513, 0.9327, 0.4828], ["O", 0.5246, 0.4011, 0.7826], ["O", 0.0114, 0.7016, 0.9717], ["O", 0.2452, 0.9692, 0.2688], ["Tm", 0.9361, 0.645, 0.6066], ["O", 0.3191, 0.7597, 0.5577], ["Tm", 0.219, 0.2419, 0.8557], ["Tm", 0.1521, 0.5269, 0.3086], ["Tm", 0.3626, 0.1171, 0.0938], ["O", 0.1367, 0.0997, 0.7177], ["O", 0.7605, 0.3645, 0.9977], ["Tm", 0.2785, 0.7814, 0.7477], ["Tm", 0.4778, 0.4493, 0.3749], ["O", 0.1568, 0.893, 0.8859], ["O", 0.8323, 0.4025, 0.3462], ["O", 0.9648, 0.2128, 0.0767], ["O", 0.5195, 0.483, 0.029], ["O", 0.6133, 0.6255, 0.4045], ["O", 0.2424, 0.0835, 0.5195], ["O", 0.3094, 0.9671, 0.6815], ["B", 0.1224, 0.9814, 0.9657], ["B", 0.1014, 0.4415, 0.5598], ["O", 0.7229, 0.0293, 0.377], ["O", 0.7737, 0.0663, 0.9942], ["Tm", 0.5754, 0.3074, 0.9536], ["O", 0.0297, 0.3029, 0.8112], ["B", 0.433, 0.8277, 0.0234], ["O", 0.9766, 0.4738, 0.9875], ["B", 0.3379, 0.9045, 0.2226], ["B", 0.7785, 0.9672, 0.2907], ["Tm", 0.4962, 0.6908, 0.573], ["B", 0.5579, 0.9509, 0.5955], ["O", 0.8712, 0.5879, 0.7798], ["O", 0.2505, 0.3446, 0.024], ["O", 0.2596, 0.4262, 0.7923], ["O", 0.8942, 0.8327, 0.6494], ["B", 0.6865, 0.0711, 0.9076], ["O", 0.5893, 0.2965, 0.3023], ["O", 0.0847, 0.7022, 0.7194], ["Tm", 0.3791, 0.3662, 0.6429], ["Tm", 0.8412, 0.6074, 0.9689], ["O", 0.9511, 0.5509, 0.2612]]}, "structure_after_r2scan": {"lattice_angstrom": [[10.654, 0.123, -0.115], [0.123, 11.333, -0.183], [-0.115, -0.183, 11.515]], "sites_fractional": [["B", 0.5412, 0.2205, 0.2253], ["O", 0.7788, 0.2429, 0.4605], ["O", 0.4214, 0.1786, 0.909], ["B", 0.9337, 0.9122, 0.5731], ["O", 0.6244, 0.6036, 0.9128], ["O", 0.4476, 0.5128, 0.5552], ["O", 0.6719, 0.1668, 0.8403], ["Tm", 0.5902, 0.1555, 0.4363], ["O", 0.344, 0.9214, 0.1111], ["O", 0.7013, 0.4389, 0.4974], ["O", 0.4027, 0.5988, 0.2693], ["O", 0.5761, 0.057, 0.5959], ["O", 0.4537, 0.6796, 0.7517], ["O", 0.4765, 0.1277, 0.2717], ["Tm", 0.5871, 0.7938, 0.8584], ["B", 0.3361, 0.6606, 0.1901], ["Tm", 0.9234, 0.3906, 0.1288], ["O", 0.7855, 0.8059, 0.9329], ["B", 0.7076, 0.576, 0.477], ["Tm", 0.0878, 0.5434, 0.8447], ["O", 0.2279, 0.2081, 0.1944], ["B", 0.9564, 0.359, 0.7232], ["Tm", 0.9151, 0.0919, 0.4328], ["O", 0.8335, 0.3339, 0.7218], ["Tm", 0.9576, 0.8397, 0.8356], ["O", 0.2452, 0.6486, 0.8962], ["O", 0.5621, 0.8424, 0.0819], ["O", 0.5442, 0.2202, 0.1075], ["O", 0.9573, 0.0487, 0.817], ["Tm", 0.6963, 0.4761, 0.7104], ["Tm", 0.0561, 0.0899, 0.1762], ["O", 0.3983, 0.7088, 0.0969], ["O", 0.6056, 0.9847, 0.912], ["O", 0.8332, 0.5966, 0.4305], ["B", 0.0214, 0.0643, 0.7189], ["B", 0.2592, 0.0853, 0.6467], ["O", 0.7304, 0.8472, 0.2546], ["Tm", 0.243, 0.2267, 0.3942], ["O", 0.5793, 0.8764, 0.6924], ["O", 0.3359, 0.1841, 0.6953], ["O", 0.403, 0.8443, 0.2962], ["Tm", 0.4087, 0.543, 0.8696], ["B", 0.6023, 0.5611, 0.0262], ["O", 0.2078, 0.675, 0.1924], ["O", 0.7052, 0.6264, 0.594], ["B", 0.879, 0.5215, 0.3443], ["Tm", 0.5724, 0.7261, 0.2454], ["Tm", 0.4852, 0.0671, 0.7667], ["Tm", 0.8754, 0.2247, 0.9038], ["O", 0.9515, 0.8952, 0.4606], ["B", 0.7731, 0.3573, 0.4326], ["O", 0.9633, 0.0333, 0.6118], ["O", 0.0589, 0.9395, 0.0422], ["Tm", 0.7442, 0.9184, 0.0771], ["Tm", 0.1805, 0.7665, 0.0277], ["B", 0.2043, 0.3123, 0.1326], ["O", 0.1768, 0.3463, 0.5495], ["Tm", 0.3162, 0.9121, 0.4674], ["O", 0.4412, 0.2736, 0.4851], ["O", 0.0031, 0.4451, 0.6477], ["O", 0.6763, 0.6054, 0.1146], ["O", 0.081, 0.5331, 0.4877], ["O", 0.8763, 0.0005, 0.2384], ["O", 0.2921, 0.4012, 0.3459], ["O", 0.1241, 0.3972, 0.176], ["O", 0.4042, 0.8349, 0.9293], ["O", 0.0494, 0.1755, 0.3458], ["O", 0.1915, 0.087, 0.972], ["O", 0.519, 0.8783, 0.4936], ["O", 0.5299, 0.4005, 0.7784], ["O", 0.011, 0.7055, 0.957], ["O", 0.2322, 0.9808, 0.2824], ["Tm", 0.9301, 0.6469, 0.609], ["O", 0.3029, 0.7591, 0.5601], ["Tm", 0.227, 0.2435, 0.8534], ["Tm", 0.161, 0.5312, 0.3074], ["Tm", 0.3675, 0.1259, 0.0783], ["O", 0.1398, 0.1058, 0.7183], ["O", 0.7642, 0.3636, 0.9895], ["Tm", 0.2698, 0.7851, 0.7464], ["Tm", 0.4776, 0.4451, 0.3831], ["O", 0.155, 0.897, 0.8694], ["O", 0.8428, 0.4021, 0.3426], ["O", 0.9762, 0.2208, 0.0689], ["O", 0.5091, 0.4811, 0.0288], ["O", 0.6076, 0.6149, 0.4025], ["O", 0.2417, 0.0841, 0.5233], ["O", 0.322, 0.9723, 0.6809], ["B", 0.1333, 0.9831, 0.9559], ["B", 0.0951, 0.4377, 0.5558], ["O", 0.7297, 0.016, 0.3885], ["O", 0.7819, 0.0792, 0.9955], ["Tm", 0.5749, 0.3108, 0.9506], ["O", 0.0335, 0.3163, 0.8078], ["B", 0.4334, 0.8331, 0.0491], ["O", 0.9801, 0.4849, 0.9885], ["B", 0.3267, 0.9163, 0.2332], ["B", 0.7803, 0.9488, 0.3009], ["Tm", 0.4952, 0.6933, 0.5702], ["B", 0.5659, 0.936, 0.5901], ["O", 0.8574, 0.586, 0.78], ["O", 0.2663, 0.3141, 0.0313], ["O", 0.2645, 0.4275, 0.7955], ["O", 0.8917, 0.8369, 0.6523], ["B", 0.6871, 0.0752, 0.9145], ["O", 0.5952, 0.3027, 0.2979], ["O", 0.0805, 0.7013, 0.7247], ["Tm", 0.3726, 0.3662, 0.6372], ["Tm", 0.8352, 0.6135, 0.9654], ["O", 0.9547, 0.5506, 0.2599]]}, "run_times": ["r²SCAN and HSE06 on the channel's crystal in our DFT code (8 atoms): 26 s on 16 vCPUs (Intel Xeon).", "melt, quench and vibrations of the glass with PET-MAD, 6 runs (110 atoms): 1,004 to 1,323 s each on 4 vCPUs (Intel Xeon).", "r²SCAN relaxation of the glass in our DFT code, 6 runs (110 atoms): 260 to 825 s each on 16 vCPUs (AMD EPYC, Intel Xeon).", "levels of the glass in our DFT code, once with HSE06 and twice with dielectric-dependent PBE0, 6 runs (110 atoms): 285 to 583 s each on 16 vCPUs (AMD EPYC, Intel Xeon).", "melt and quench of the insulator on the channel with PET-MAD, 10 runs (224 atoms): 722 to 1,445 s each on 16 vCPUs (AMD EPYC, Intel Xeon).", "r²SCAN relaxation of the stack in our DFT code, 10 runs (224 atoms): 146 to 671 s each on 16 vCPUs (Intel Xeon)."]}